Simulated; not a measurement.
{"formula": "Y2O2IBr", "space_group": "P4mm", "property": "effective masses", "method": {"name": "r²SCAN+rVV10 without spin–orbit coupling or phonons, as the bare bands' conductivity masses, averaged over each edge's carriers at 300 K", "program": "The DFT code and BoltzTraP2 26.3.1", "known_error": "In our tests against HSE06 with spin–orbit coupling, r²SCAN's mean masses were 8% off for the electrons of 12 semiconductors and 13% off for the holes of nine, which were mostly too light."}, "notes": ["A carrier's mass is the harmonic mean over directions.", "The distance to the next band is the least at one k-point, among the states within 0.1 eV of the edge.", "Spin–orbit coupling on its heavy atoms can change the masses markedly.", "Values are capped at 50 mₑ. A heavier mass is only rough, and the interpolation's noise can make it far too light.", "Coordinates of k are in the reciprocal axes of the conventional cell.", "The remaining notes are on the crystal's structure and ground state.", "The gap in r²SCAN+rVV10 is typically 20 to 30% too narrow, by our tests.", "With spin–orbit coupling a gap in r²SCAN+rVV10 is usually too narrow, so it needn't be nearer the real one than the gap without."], "caution": "Some of these results are doubtful; see the notes after them.", "structure": {"cell": {"a": 3.878, "c": 8.731}, "sites": [["Y", "1a", 0, 0, 0], ["Y", "1b", 0.5, 0.5, 0.2532], ["O", "2c", 0.5, 0, 0.1271], ["I", "1a", 0, 0, 0.471], ["Br", "1b", 0.5, 0.5, 0.8142]], "relaxed_in": "r²SCAN+rVV10", "starting_structure": "a calculated one from the Open Quantum Materials Database"}, "values": {"electron_mass_mₑ": 1.9, "electron_masses_by_direction_mₑ": {"in the ab plane": 2.5, "along c": 1.4}, "electron_density_of_states_mass_mₑ": 4.0, "effective_density_of_conduction_states_at_300_K_per_cm3": 2e+20, "conduction_bottom_at": "near k = (0.43, 0.43, 0)", "distance_to_the_next_conduction_band_eV": 0.19, "hole_mass_mₑ": 0.78, "hole_masses_by_direction_mₑ": {"in the ab plane": 0.52, "along c": "over 50"}, "hole_density_of_states_mass_mₑ": 4.5, "effective_density_of_valence_states_at_300_K_per_cm3": 2.4e+20, "valence_top_at": "R", "distance_to_the_next_valence_band_eV": 0.68}, "ground_state": {"method": "r²SCAN+rVV10", "program": "dft", "energy_above_hull_meV_per_atom": 5, "magnetic_order": "none"}, "notes_on_the_results": {"notes": ["Holes, whose edge lies at R: 0.52 mₑ in the ab plane and 240 along c, with a harmonic mean of 0.78. Their density-of-states mass, with all bands and valleys, is 4.52 mₑ. At the edge's own wavevector, the next band lies 1.07 eV lower. Among the states within 0.1 eV of the edge, that vertical distance falls to about 0.68 eV.", "HSE06 puts the conduction bottom at Γ, so the electrons' masses may differ from these.", "With spin–orbit coupling the valence top is at Γ, so the holes' masses may differ from these."]}, "run_times": {"this_property": ["r²SCAN+rVV10 single point with band energies, 2 runs (6 atoms, 72 k-points): 10 s (bands at 50 k-points) and 10 s (bands at 1 k-point) on 4 vCPUs (Intel Xeon).", "r²SCAN+rVV10 single point with band energies, 5 runs (6 atoms, 72 k-points): from 8 s (bands at 252 k-points) to 25 s (bands at 320 k-points) on 16 vCPUs (Intel Xeon), summing to 76 s.", "BoltzTraP2, band interpolation and Boltzmann transport (6 atoms, 4 bands, 737 irreducible k-points): 30 s on 4 vCPUs (AMD EPYC).", "Together these used 24 vCPU-minutes."]}}